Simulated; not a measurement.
{"pair": "V–Rb", "atomic_numbers": [23, 37], "series": ["Short-range repulsion between V and another atom", "Short-range repulsion between Rb and another atom"], "about": "The energy of two neutral atoms as they're pushed together, over that of the separate atoms in the same method. It sets how an ion scatters and slows in plasma etching, sputtering and implantation. Each value is that of the lowest electronic state found with the nuclei at rest. A real collision can be too fast to stay in that state, and can eject electrons, and in a solid the neighbours change the last few eV.", "method": "All-electron calculations in PySCF, spin-unrestricted, with scalar relativity (spin-free X2C), Gaussian nuclei, density fitting and no spin–orbit coupling. The basis is Dyall's uncontracted all-electron triple-zeta one, to which we added even-tempered diffuse functions, and d and f functions in its gaps. It has no counterpoise correction. Of the functionals, r²SCAN is the main one, and only ωB97M-V has a term for dispersion.", "search": "At each distance r²SCAN searched the spins and the numbers of filled σ, π, δ and φ orbitals, in the like double-zeta basis, with real orbitals and the symmetry C2v. It moved one electron at a time, tried the neighbouring distances' configurations and orbitals, and tried opposite spins on the two atoms. The other methods ranked up to twelve of its configurations within 2 eV of its lowest, in that basis. Its own lowest few and each of theirs were then run in the triple-zeta basis, where each method gives its lowest. They all start from r²SCAN's orbitals, so they can miss a state that it puts higher or lacks, as where Hartree–Fock would part the two spins further, or slide into another of the same symmetry. No solution's stability was tested, so one may be a saddle point, and too high. For each free atom, up to eight within 2 eV were run in every method. A d-block atom was also run from every high-spin filling of its s and d orbitals, and of their hybrids. Under about 100 eV, Hartree–Fock then made a like search of its own for the pair, and gives the lower of its two results. MP2 and CCSD(T) weren't run on that search's states.", "correlated_methods": "CCSD(T) is unrestricted MP2 in the triple-zeta basis, plus the difference between CCSD(T) and MP2 in the double-zeta one, without its highest empty orbitals. For the pair it's the lowest over the configurations that are lowest in r²SCAN, ωB97M-V or MP2. A run with an amplitude over 0.6 has broken down, and isn't counted, for the pair or for an atom. CCSD(T) also needs the same Hartree–Fock determinant in both bases. So under 100 eV it isn't given where a jump in the difference between their MP2 correlation energies suggests otherwise, as at about 0.2% of points. MP2 and CCSD(T) correlate the outer 32 of the 60 electrons, and are given only at distances where a gap still lies between those and the rest. In MP2 tests of four heavy pairs that freeze shallow shells, that raised the repulsion by up to 4% at 20 to 110 eV, and by up to 16% at a few eV.", "formulas": "ZBL, Kr–C and Molière aren't calculations of this pair. They're the general screened Coulomb formulas that simulators of sputtering and implantation use, with the last two on Firsov's screening length, as in SDTrimSP's manual (Mutzke et al., report IPP 2019-02).", "numerical_checks": "A sample of 89 pairs was searched again, about twice as widely. Atoms with open d shells are the hardest to search, and there is one such atom in 39 of those pairs, and two in 14. Of the sample's 1845 distances, the second search was over 0.05 eV lower at 5 (at worst by 0.08 eV, for Mg–La at 2.2 Å, or 4% of its energy of 2.11 eV), and the first at 4 (at worst by 0.12 eV, for Br–Zr at 2 Å, or 7.1% of its energy of -1.67 eV). At 24 test geometries of 12 pairs, a much finer grid, exact integrals on the same density, and dropping fewer nearly dependent functions each moved r²SCAN's repulsion by at most 0.004 eV, and at most 0.7%.", "lab_check": "This sort of pair hasn't been checked against measurements, which we have only for pairs of noble gases. Pairs of noble gases missed our check against 26 curves of 14 pairs, which were fitted to the scattering of fast beams between 1954 and 1974, and mostly come from one review (Leonas, Sov. Phys. Usp. 15, 266 (1973)). At the middles of those curves, from 0.4 to 78 eV, r²SCAN's closest approach is off by a mean 5.4% (the mark was 5%, the signed mean is +3.7% and the worst 13%), CCSD(T)'s by 5.4% and the ZBL formula's by 9.7%. In its changes between pairs, of a mean 0.61 Å, r²SCAN is off by 21% (the mark was a third), with the right sign in 219 of the 222 over 0.1 Å.", "doubts": ["CCSD(T) puts the free V atom's configuration that is lowest in r²SCAN 0.3 eV over another. So the two methods' curves end in unlike atoms, and r²SCAN's last few eV are less sure, as are the formulas' errors against them.", "Some of these results are doubtful; see the notes after them."], "free_atoms_in_r²SCAN": {"V": {"spin": 5, "highest_filled_level_eV": -2.8, "spin_in_other_methods": {"ωB97M-V": 3, "Hartree–Fock": 3, "CCSD(T)": 3}}, "Rb": {"spin": 1, "highest_filled_level_eV": -2.49}}, "energies_eV": [{"distance_Å": 0.25, "r²SCAN": 8977.7, "LDA": 8956.1, "PBE0": 8973.0, "ωB97M-V": 8977.7, "Hartree–Fock": 8988.7, "ZBL": 9062.2, "Kr–C": 9005.7, "Molière": 8980.0}, {"distance_Å": 0.3, "r²SCAN": 5906.3, "LDA": 5887.9, "PBE0": 5902.2, "ωB97M-V": 5906.4, "Hartree–Fock": 5915.5, "ZBL": 5889.9, "Kr–C": 5901.8, "Molière": 6083.6}, {"distance_Å": 0.35, "r²SCAN": 4071.9, "LDA": 4056.8, "PBE0": 4068.9, "ωB97M-V": 4072.3, "Hartree–Fock": 4081.5, "MP2": 4075.6, "CCSD(T)": 4076.7, "ZBL": 3994.7, "Kr–C": 4026.9, "Molière": 4313.8}, {"distance_Å": 0.4, "r²SCAN": 2782.5, "LDA": 2770.7, "PBE0": 2780.2, "ωB97M-V": 2782.9, "Hartree–Fock": 2788.7, "MP2": 2783.8, "CCSD(T)": 2784.9, "ZBL": 2801.0, "Kr–C": 2833.4, "Molière": 3159.1}, {"distance_Å": 0.45, "r²SCAN": 1966.9, "LDA": 1957.3, "PBE0": 1965.4, "ωB97M-V": 1967.6, "Hartree–Fock": 1972.4, "MP2": 1967.5, "CCSD(T)": 1968.5, "ZBL": 2017.4, "Kr–C": 2043.2, "Molière": 2368.2}, {"distance_Å": 0.5, "r²SCAN": 1439.3, "LDA": 1431.1, "PBE0": 1438.3, "ωB97M-V": 1440.2, "Hartree–Fock": 1445.0, "MP2": 1439.6, "CCSD(T)": 1440.8, "ZBL": 1485.3, "Kr–C": 1503.7, "Molière": 1806.2}, {"distance_Å": 0.6, "r²SCAN": 832.5, "LDA": 825.7, "PBE0": 832.2, "ωB97M-V": 833.5, "Hartree–Fock": 840.3, "MP2": 832.2, "CCSD(T)": 834.1, "ZBL": 847.7, "Kr–C": 855.7, "Molière": 1089.8}, {"distance_Å": 0.7, "r²SCAN": 507.6, "LDA": 501.3, "PBE0": 507.3, "ωB97M-V": 508.3, "Hartree–Fock": 515.6, "MP2": 506.0, "CCSD(T)": 508.8, "ZBL": 509.8, "Kr–C": 512.6, "Molière": 679.9}, {"distance_Å": 0.8, "r²SCAN": 315.1, "LDA": 309.9, "PBE0": 314.8, "ωB97M-V": 315.4, "Hartree–Fock": 322.9, "MP2": 313.5, "CCSD(T)": 315.9, "ZBL": 318.6, "Kr–C": 319.3, "Molière": 433.9}, {"distance_Å": 0.9, "r²SCAN": 197.0, "LDA": 192.5, "PBE0": 197.1, "ωB97M-V": 197.9, "Hartree–Fock": 205.2, "MP2": 195.6, "CCSD(T)": 198.1, "ZBL": 205.2, "Kr–C": 204.8, "Molière": 281.5}, {"distance_Å": 1.0, "r²SCAN": 126.9, "LDA": 123.4, "PBE0": 127.1, "ωB97M-V": 127.9, "Hartree–Fock": 134.1, "MP2": 125.8, "CCSD(T)": 128.0, "ZBL": 135.5, "Kr–C": 134.4, "Molière": 185.0}, {"distance_Å": 1.1, "r²SCAN": 83.44, "LDA": 80.18, "PBE0": 83.39, "ωB97M-V": 83.89, "Hartree–Fock": 89.66, "MP2": 82.54, "CCSD(T)": 84.14, "ZBL": 91.28, "Kr–C": 89.75, "Molière": 122.8}, {"distance_Å": 1.2, "r²SCAN": 55.06, "LDA": 52.17, "PBE0": 55.05, "ωB97M-V": 55.46, "Hartree–Fock": 61.04, "MP2": 54.09, "CCSD(T)": 55.74, "ZBL": 62.65, "Kr–C": 60.75, "Molière": 82.18}, {"distance_Å": 1.3, "r²SCAN": 36.82, "LDA": 34.22, "PBE0": 36.84, "ωB97M-V": 37.18, "Hartree–Fock": 42.59, "MP2": 35.77, "CCSD(T)": 37.46, "ZBL": 43.71, "Kr–C": 41.55, "Molière": 55.39}, {"distance_Å": 1.4, "r²SCAN": 24.73, "LDA": 22.39, "PBE0": 24.79, "ωB97M-V": 25.06, "Hartree–Fock": 30.13, "MP2": 24.13, "CCSD(T)": 25.34, "ZBL": 30.96, "Kr–C": 28.67, "Molière": 37.56}, {"distance_Å": 1.5, "r²SCAN": 16.6, "LDA": 14.5, "PBE0": 16.69, "ωB97M-V": 16.87, "Hartree–Fock": 21.41, "MP2": 16.41, "CCSD(T)": 17.19, "ZBL": 22.23, "Kr–C": 19.92, "Molière": 25.6}, {"distance_Å": 1.6, "r²SCAN": 11.11, "LDA": 9.229, "PBE0": 11.21, "ωB97M-V": 11.32, "Hartree–Fock": 15.35, "MP2": 10.99, "CCSD(T)": 11.62, "ZBL": 16.17, "Kr–C": 13.91, "Molière": 17.53}, {"distance_Å": 1.8, "r²SCAN": 4.977, "LDA": 3.482, "PBE0": 5.086, "ωB97M-V": 5.058, "Hartree–Fock": 8.266, "MP2": 5.023, "CCSD(T)": 5.305, "ZBL": 8.857, "Kr–C": 6.885, "Molière": 8.307}, {"distance_Å": 2.0, "r²SCAN": 2.27, "LDA": 1.123, "PBE0": 2.414, "ωB97M-V": 2.296, "Hartree–Fock": 4.783, "MP2": 2.647, "CCSD(T)": 2.534, "ZBL": 5.044, "Kr–C": 3.455, "Molière": 3.987}, {"distance_Å": 2.2, "r²SCAN": 0.947, "LDA": 0.205, "PBE0": 1.226, "ωB97M-V": 1.064, "Hartree–Fock": 3.024, "MP2": 1.384, "CCSD(T)": 1.27, "ZBL": 2.965, "Kr–C": 1.753, "Molière": 1.933}, {"distance_Å": 2.4, "r²SCAN": 0.352, "LDA": -0.326, "PBE0": 0.413, "ωB97M-V": 0.236, "Hartree–Fock": 2.025, "MP2": 0.588, "CCSD(T)": 0.46, "ZBL": 1.787, "Kr–C": 0.897, "Molière": 0.945}, {"distance_Å": 2.6, "r²SCAN": -0.075, "LDA": -0.726, "PBE0": -0.076, "ωB97M-V": -0.278, "Hartree–Fock": 1.416, "MP2": 0.109, "CCSD(T)": -0.041, "ZBL": 1.099, "Kr–C": 0.462, "Molière": 0.465}, {"distance_Å": 2.8, "r²SCAN": -0.35, "LDA": -0.951, "PBE0": -0.371, "ωB97M-V": -0.586, "Hartree–Fock": 1.018, "MP2": -0.185, "CCSD(T)": -0.338, "ZBL": 0.686, "Kr–C": 0.24, "Molière": 0.23}], "closest_approach": {"about": "The turning point of a head-on collision with that energy in the centre-of-mass frame, by interpolating each method's energies.", "values": [{"energy_eV": 1, "distance_Å": {"r²SCAN": 2.188, "LDA": 2.019, "PBE0": 2.248, "ωB97M-V": 2.213, "MP2": 2.285, "CCSD(T)": 2.257, "ZBL": 2.639, "Kr–C": 2.367, "Molière": 2.384}, "formulas'_errors_in_%_of_r²SCAN's_distance": {"ZBL": 20.6, "Kr–C": 8.2, "Molière": 9.0}, "of_the_methods_but_Hartree–Fock": {"spread_in_%_of_r²SCAN's_distance": 12.1, "against_ZBL": "all stop the atoms closer together"}}, {"energy_eV": 3, "distance_Å": {"r²SCAN": 1.93, "LDA": 1.829, "PBE0": 1.94, "ωB97M-V": 1.931, "Hartree–Fock": 2.204, "MP2": 1.96, "CCSD(T)": 1.953, "ZBL": 2.195, "Kr–C": 2.041, "Molière": 2.078}, "formulas'_errors_in_%_of_r²SCAN's_distance": {"ZBL": 13.8, "Kr–C": 5.8, "Molière": 7.7}, "of_the_methods_but_Hartree–Fock": {"spread_in_%_of_r²SCAN's_distance": 6.8, "against_ZBL": "all stop the atoms closer together"}}, {"energy_eV": 10, "distance_Å": {"r²SCAN": 1.626, "LDA": 1.582, "PBE0": 1.629, "ωB97M-V": 1.631, "Hartree–Fock": 1.736, "MP2": 1.623, "CCSD(T)": 1.638, "ZBL": 1.759, "Kr–C": 1.693, "Molière": 1.75}, "formulas'_errors_in_%_of_r²SCAN's_distance": {"ZBL": 8.1, "Kr–C": 4.1, "Molière": 7.6}, "of_the_methods_but_Hartree–Fock": {"spread_in_%_of_r²SCAN's_distance": 3.4, "against_ZBL": "all stop the atoms closer together"}}, {"energy_eV": 30, "distance_Å": {"r²SCAN": 1.351, "LDA": 1.331, "PBE0": 1.352, "ωB97M-V": 1.354, "Hartree–Fock": 1.401, "MP2": 1.344, "CCSD(T)": 1.357, "ZBL": 1.409, "Kr–C": 1.388, "Molière": 1.458}, "formulas'_errors_in_%_of_r²SCAN's_distance": {"ZBL": 4.3, "Kr–C": 2.7, "Molière": 7.9}, "of_the_methods_but_Hartree–Fock": {"spread_in_%_of_r²SCAN's_distance": 1.9, "against_ZBL": "all stop the atoms closer together"}}, {"energy_eV": 100, "distance_Å": {"r²SCAN": 1.057, "LDA": 1.049, "PBE0": 1.057, "ωB97M-V": 1.058, "Hartree–Fock": 1.072, "MP2": 1.054, "CCSD(T)": 1.059, "ZBL": 1.076, "Kr–C": 1.073, "Molière": 1.151}, "formulas'_errors_in_%_of_r²SCAN's_distance": {"ZBL": 1.9, "Kr–C": 1.5, "Molière": 8.9}, "of_the_methods_but_Hartree–Fock": {"spread_in_%_of_r²SCAN's_distance": 0.9, "against_ZBL": "all stop the atoms closer together"}}, {"energy_eV": 300, "distance_Å": {"r²SCAN": 0.81, "LDA": 0.807, "PBE0": 0.81, "ωB97M-V": 0.811, "Hartree–Fock": 0.816, "MP2": 0.809, "CCSD(T)": 0.811, "ZBL": 0.813, "Kr–C": 0.814, "Molière": 0.885}, "formulas'_errors_in_%_of_r²SCAN's_distance": {"ZBL": 0.4, "Kr–C": 0.4, "Molière": 9.2}, "of_the_methods_but_Hartree–Fock": {"spread_in_%_of_r²SCAN's_distance": 0.5, "against_ZBL": "all stop the atoms closer together"}}, {"energy_eV": 1000, "distance_Å": {"r²SCAN": 0.565, "LDA": 0.564, "PBE0": 0.565, "ωB97M-V": 0.565, "Hartree–Fock": 0.566, "MP2": 0.565, "CCSD(T)": 0.565, "ZBL": 0.569, "Kr–C": 0.571, "Molière": 0.618}, "formulas'_errors_in_%_of_r²SCAN's_distance": {"ZBL": 0.8, "Kr–C": 1.1, "Molière": 9.3}, "of_the_methods_but_Hartree–Fock": {"spread_in_%_of_r²SCAN's_distance": 0.3, "against_ZBL": "all stop the atoms closer together"}}, {"energy_eV": 3000, "distance_Å": {"r²SCAN": 0.3898, "LDA": 0.3893, "PBE0": 0.3897, "ωB97M-V": 0.3898, "Hartree–Fock": 0.3901, "MP2": 0.3898, "CCSD(T)": 0.3898, "ZBL": 0.39, "Kr–C": 0.3916, "Molière": 0.4087}, "formulas'_errors_in_%_of_r²SCAN's_distance": {"ZBL": 0.0, "Kr–C": 0.5, "Molière": 4.8}, "of_the_methods_but_Hartree–Fock": {"spread_in_%_of_r²SCAN's_distance": 0.1, "against_ZBL": "all stop the atoms closer together"}}]}, "momentum_transfer_cross_section": {"about": "The classical scattering integral of 1 − cos θ over the impact area, at that energy in the centre-of-mass frame, by our own quadrature. A calculated curve counts only where it's positive, so the pair's attraction is left out. The nuclear stopping is the energy that the moving atom loses to one at rest, integrated over the impact area, and so is that area times half its loss in a head-on collision. It's for the elements' mean masses, and leaves out electronic stopping.", "values": [{"energy_eV": 100, "area_Å²": {"r²SCAN": 4.1, "LDA": 4.03, "PBE0": 4.09, "ωB97M-V": 4.11, "MP2": 4.06, "CCSD(T)": 4.11, "ZBL": 4.29, "Kr–C": 4.25, "Molière": 4.82}, "formulas'_errors_in_%_of_r²SCAN's_area": {"ZBL": 4.8, "Kr–C": 3.7, "Molière": 17.7}, "nuclear_stopping": {"V on Rb": {"energy_in_the_laboratory_eV": 160, "eV_Å²": {"r²SCAN": 306.0, "ZBL": 321.0}}, "Rb on V": {"energy_in_the_laboratory_eV": 268, "eV_Å²": {"r²SCAN": 513.0, "ZBL": 538.0}}}}, {"energy_eV": 300, "area_Å²": {"r²SCAN": 2.48, "LDA": 2.46, "PBE0": 2.48, "ωB97M-V": 2.49, "MP2": 2.47, "CCSD(T)": 2.49, "ZBL": 2.52, "Kr–C": 2.53, "Molière": 2.96}, "formulas'_errors_in_%_of_r²SCAN's_area": {"ZBL": 1.8, "Kr–C": 1.9, "Molière": 19.5}, "nuclear_stopping": {"V on Rb": {"energy_in_the_laboratory_eV": 479, "eV_Å²": {"r²SCAN": 556.0, "ZBL": 566.0}}, "Rb on V": {"energy_in_the_laboratory_eV": 803, "eV_Å²": {"r²SCAN": 932.0, "ZBL": 949.0}}}}, {"energy_eV": 1000, "area_Å²": {"r²SCAN": 1.29, "LDA": 1.28, "PBE0": 1.29, "ωB97M-V": 1.29, "MP2": 1.28, "CCSD(T)": 1.29, "ZBL": 1.29, "Kr–C": 1.3, "Molière": 1.54}, "formulas'_errors_in_%_of_r²SCAN's_area": {"ZBL": 0.4, "Kr–C": 1.0, "Molière": 19.6}, "nuclear_stopping": {"V on Rb": {"energy_in_the_laboratory_eV": 1596, "eV_Å²": {"r²SCAN": 960.0, "ZBL": 964.0}}, "Rb on V": {"energy_in_the_laboratory_eV": 2678, "eV_Å²": {"r²SCAN": 1610.0, "ZBL": 1620.0}}}}, {"energy_eV": 3000, "area_Å²": {"r²SCAN": 0.627, "LDA": 0.625, "PBE0": 0.627, "ωB97M-V": 0.627, "MP2": 0.627, "CCSD(T)": 0.627, "ZBL": 0.635, "Kr–C": 0.641, "Molière": 0.727}, "formulas'_errors_in_%_of_r²SCAN's_area": {"ZBL": 1.3, "Kr–C": 2.2, "Molière": 16.0}, "nuclear_stopping": {"V on Rb": {"energy_in_the_laboratory_eV": 4788, "eV_Å²": {"r²SCAN": 1410.0, "ZBL": 1420.0}}, "Rb on V": {"energy_in_the_laboratory_eV": 8033, "eV_Å²": {"r²SCAN": 2360.0, "ZBL": 2390.0}}}}]}, "electronic_states": {"about": "In r²SCAN. The screening is the energy as a share of the bare nuclei's repulsion. The spin is the excess of electrons with one spin over those with the other, or 2S. Where S² is well over S(S + 1), the determinant mixes several spin states, and its spin needn't be the true ground state's. Other methods' spins are given where their lowest configuration's differs. A dipole is positive if the second atom's end is. The next configuration's energy is over the lowest's, and is given only where one that was run lies within 1 eV. It has to differ in its numbers of σ, π, δ or φ electrons, or of doubly filled orbitals.", "values": [{"distance_Å": 0.25, "screening": 0.183, "electrons": "24 σ, 24 π, 12 δ", "spin": 0, "S²": 0.0, "highest_filled_level_eV": -2.59, "dipole_D": 0.02, "spin_in_other_methods": {"Hartree–Fock": 2}, "next_configuration_eV": 0.14, "starts_tried": 21}, {"distance_Å": 0.3, "screening": 0.145, "electrons": "26 σ, 24 π, 10 δ", "spin": 2, "S²": 2.01, "highest_filled_level_eV": -4.05, "dipole_D": 1.71, "spin_in_other_methods": {"Hartree–Fock": 4}, "next_configuration_eV": 0.14, "starts_tried": 23}, {"distance_Å": 0.35, "screening": 0.116, "electrons": "27 σ, 25 π, 8 δ", "spin": 2, "S²": 2.01, "highest_filled_level_eV": -3.28, "dipole_D": 2.0, "next_configuration_eV": 0.45, "starts_tried": 20}, {"distance_Å": 0.4, "screening": 0.0908, "electrons": "27 σ, 25 π, 8 δ", "spin": 2, "S²": 2.01, "highest_filled_level_eV": -3.43, "dipole_D": 1.5, "next_configuration_eV": 0.12, "starts_tried": 21}, {"distance_Å": 0.45, "screening": 0.0722, "electrons": "26 σ, 26 π, 8 δ", "spin": 2, "S²": 2.04, "highest_filled_level_eV": -3.22, "dipole_D": 2.95, "next_configuration_eV": 0.21, "starts_tried": 16}, {"distance_Å": 0.5, "screening": 0.0587, "electrons": "26 σ, 26 π, 8 δ", "spin": 2, "S²": 2.04, "highest_filled_level_eV": -3.36, "dipole_D": 2.8, "next_configuration_eV": 0.67, "starts_tried": 17}, {"distance_Å": 0.6, "screening": 0.0408, "electrons": "26 σ, 26 π, 8 δ", "spin": 2, "S²": 2.02, "highest_filled_level_eV": -4.41, "dipole_D": 2.64, "starts_tried": 15}, {"distance_Å": 0.7, "screening": 0.029, "electrons": "24 σ, 28 π, 8 δ", "spin": 0, "S²": 0.0, "highest_filled_level_eV": -4.13, "dipole_D": 1.66, "spin_in_other_methods": {"Hartree–Fock": 2}, "next_configuration_eV": 0.04, "starts_tried": 11}, {"distance_Å": 0.8, "screening": 0.0206, "electrons": "24 σ, 28 π, 8 δ", "spin": 0, "S²": 0.0, "highest_filled_level_eV": -4.44, "dipole_D": 1.04, "spin_in_other_methods": {"Hartree–Fock": 2}, "next_configuration_eV": 0.1, "starts_tried": 11}, {"distance_Å": 0.9, "screening": 0.0145, "electrons": "26 σ, 26 π, 8 δ", "spin": 2, "S²": 2.01, "highest_filled_level_eV": -4.58, "dipole_D": 0.61, "next_configuration_eV": 0.54, "starts_tried": 20}, {"distance_Å": 1.0, "screening": 0.0104, "electrons": "27 σ, 26 π, 7 δ", "spin": 4, "S²": 6.01, "highest_filled_level_eV": -4.48, "dipole_D": 0.48, "spin_in_other_methods": {"MP2": 2}, "next_configuration_eV": 0.5, "starts_tried": 21}, {"distance_Å": 1.1, "screening": 0.00749, "electrons": "28 σ, 26 π, 6 δ", "spin": 4, "S²": 6.01, "highest_filled_level_eV": -4.44, "dipole_D": -0.21, "next_configuration_eV": 0.77, "starts_tried": 19}, {"distance_Å": 1.2, "screening": 0.00539, "electrons": "28 σ, 26 π, 6 δ", "spin": 4, "S²": 6.01, "highest_filled_level_eV": -4.2, "dipole_D": -0.3, "starts_tried": 19}, {"distance_Å": 1.3, "screening": 0.00391, "electrons": "28 σ, 26 π, 6 δ", "spin": 4, "S²": 6.01, "highest_filled_level_eV": -3.78, "dipole_D": -0.09, "starts_tried": 19}, {"distance_Å": 1.4, "screening": 0.00283, "electrons": "28 σ, 26 π, 6 δ", "spin": 4, "S²": 6.02, "highest_filled_level_eV": -3.34, "dipole_D": 0.29, "starts_tried": 17}, {"distance_Å": 1.5, "screening": 0.00203, "electrons": "28 σ, 26 π, 6 δ", "spin": 4, "S²": 6.03, "highest_filled_level_eV": -3.07, "dipole_D": 0.82, "starts_tried": 17}, {"distance_Å": 1.6, "screening": 0.00145, "electrons": "28 σ, 26 π, 6 δ", "spin": 4, "S²": 6.05, "highest_filled_level_eV": -2.94, "dipole_D": 1.48, "next_configuration_eV": 0.79, "starts_tried": 17}, {"distance_Å": 1.8, "screening": 0.000731, "electrons": "28 σ, 26 π, 6 δ", "spin": 4, "S²": 6.12, "highest_filled_level_eV": -2.9, "dipole_D": 3.09, "next_configuration_eV": 0.27, "starts_tried": 22}, {"distance_Å": 2.0, "screening": 0.000371, "electrons": "28 σ, 26 π, 6 δ", "spin": 6, "S²": 12.0, "highest_filled_level_eV": -2.28, "dipole_D": 5.47, "spin_in_other_methods": {"LDA": 4, "PBE0": 4, "ωB97M-V": 4, "Hartree–Fock": 4, "MP2": 4, "CCSD(T)": 4}, "next_configuration_eV": 0.04, "starts_tried": 22}, {"distance_Å": 2.2, "screening": 0.00017, "electrons": "28 σ, 26 π, 6 δ", "spin": 6, "S²": 12.0, "highest_filled_level_eV": -2.23, "dipole_D": 5.48, "spin_in_other_methods": {"LDA": 4, "PBE0": 4, "ωB97M-V": 4, "Hartree–Fock": 4, "MP2": 4, "CCSD(T)": 4}, "next_configuration_eV": 0.22, "starts_tried": 23}, {"distance_Å": 2.4, "screening": 6.89e-05, "electrons": "28 σ, 26 π, 6 δ", "spin": 6, "S²": 12.0, "highest_filled_level_eV": -1.96, "dipole_D": 5.47, "spin_in_other_methods": {"LDA": 4, "PBE0": 4, "ωB97M-V": 4, "Hartree–Fock": 4, "MP2": 4, "CCSD(T)": 4}, "next_configuration_eV": 0.04, "starts_tried": 25}, {"distance_Å": 2.6, "screening": -1.6e-05, "electrons": "29 σ, 26 π, 5 δ", "spin": 4, "S²": 6.1, "highest_filled_level_eV": -2.9, "dipole_D": 5.63, "next_configuration_eV": 0.16, "starts_tried": 21}, {"distance_Å": 2.8, "screening": -8e-05, "electrons": "29 σ, 26 π, 5 δ", "spin": 4, "S²": 6.11, "highest_filled_level_eV": -2.77, "dipole_D": 5.75, "next_configuration_eV": 0.23, "starts_tried": 20}]}, "convergence_with_the_basis": [{"distance_Å": 0.4, "r²SCAN_eV": {"double_zeta": 2808.0, "triple_zeta": 2782.5, "quadruple_zeta": 2781.1}, "triple_over_quadruple_in_%": 0.0}, {"distance_Å": 0.8, "r²SCAN_eV": {"double_zeta": 318.5, "triple_zeta": 315.1, "quadruple_zeta": 314.3}, "triple_over_quadruple_in_%": 0.2}, {"distance_Å": 1.4, "r²SCAN_eV": {"double_zeta": 24.92, "triple_zeta": 24.73, "quadruple_zeta": 24.68}, "triple_over_quadruple_in_%": 0.2}, {"distance_Å": 2.0, "r²SCAN_eV": {"double_zeta": 2.216, "triple_zeta": 2.27, "quadruple_zeta": 2.26}, "triple_over_quadruple_in_%": 0.4}], "against_VASP": {"about": "How close VASP's PAW files can come. These are other runs than those above: r²SCAN without spin and with Fermi smearing of 0.3 eV, for the pair and its atoms, so that both codes treat spin and occupations alike. The values are free energies. VASP had its PBE-made files, a cubic box of 11 Å and the stated cutoff. Its error is against PySCF with all electrons, and includes those of its frozen cores, its overlapping spheres, its cutoff and its box, and that of PySCF's basis. The box's reached 3.5% in tests with Cs, at 3 eV. VASP's error is given as a percentage only where the all-electron repulsion is over 3 eV. A null is a run that didn't converge or finish, as VASP's may not where its spheres overlap far.", "values": [{"distance_Å": 0.9, "all_electrons_eV": 194.8, "VASP_eV": {"V and Rb_pv at 400 eV": 109.0, "V_pv and Rb_sv at 400 eV": 189.5, "V_sv_GW and Rb_sv_GW at 900 eV": 195.9}, "error_in_%": {"V and Rb_pv at 400 eV": -44.1, "V_pv and Rb_sv at 400 eV": -2.7, "V_sv_GW and Rb_sv_GW at 900 eV": 0.6}}, {"distance_Å": 1.0, "all_electrons_eV": 125.1, "VASP_eV": {"V and Rb_pv at 400 eV": 75.31, "V_pv and Rb_sv at 400 eV": 129.7, "V_sv_GW and Rb_sv_GW at 900 eV": 135.2}, "error_in_%": {"V and Rb_pv at 400 eV": -39.8, "V_pv and Rb_sv at 400 eV": 3.7, "V_sv_GW and Rb_sv_GW at 900 eV": 8.1}}, {"distance_Å": 1.1, "all_electrons_eV": 81.87, "VASP_eV": {"V and Rb_pv at 400 eV": 51.74, "V_pv and Rb_sv at 400 eV": 91.62, "V_sv_GW and Rb_sv_GW at 900 eV": 90.44}, "error_in_%": {"V and Rb_pv at 400 eV": -36.8, "V_pv and Rb_sv at 400 eV": 11.9, "V_sv_GW and Rb_sv_GW at 900 eV": 10.5}}, {"distance_Å": 1.2, "all_electrons_eV": 53.83, "VASP_eV": {"V and Rb_pv at 400 eV": 35.51, "V_pv and Rb_sv at 400 eV": 64.27, "V_sv_GW and Rb_sv_GW at 900 eV": 59.17}, "error_in_%": {"V and Rb_pv at 400 eV": -34.0, "V_pv and Rb_sv at 400 eV": 19.4, "V_sv_GW and Rb_sv_GW at 900 eV": 9.9}}, {"distance_Å": 1.3, "all_electrons_eV": 35.69, "VASP_eV": {"V and Rb_pv at 400 eV": 24.51, "V_pv and Rb_sv at 400 eV": 43.66, "V_sv_GW and Rb_sv_GW at 900 eV": 38.06}, "error_in_%": {"V and Rb_pv at 400 eV": -31.3, "V_pv and Rb_sv at 400 eV": 22.3, "V_sv_GW and Rb_sv_GW at 900 eV": 6.6}}, {"distance_Å": 1.4, "all_electrons_eV": 23.67, "VASP_eV": {"V and Rb_pv at 400 eV": 17.07, "V_pv and Rb_sv at 400 eV": 28.72, "V_sv_GW and Rb_sv_GW at 900 eV": 24.26}, "error_in_%": {"V and Rb_pv at 400 eV": -27.9, "V_pv and Rb_sv at 400 eV": 21.3, "V_sv_GW and Rb_sv_GW at 900 eV": 2.5}}, {"distance_Å": 1.5, "all_electrons_eV": 15.62, "VASP_eV": {"V and Rb_pv at 400 eV": 11.96, "V_pv and Rb_sv at 400 eV": 18.51, "V_sv_GW and Rb_sv_GW at 900 eV": 15.54}, "error_in_%": {"V and Rb_pv at 400 eV": -23.4, "V_pv and Rb_sv at 400 eV": 18.5, "V_sv_GW and Rb_sv_GW at 900 eV": -0.5}}, {"distance_Å": 1.6, "all_electrons_eV": 10.21, "VASP_eV": {"V and Rb_pv at 400 eV": 8.361, "V_pv and Rb_sv at 400 eV": 11.82, "V_sv_GW and Rb_sv_GW at 900 eV": 10.09}, "error_in_%": {"V and Rb_pv at 400 eV": -18.1, "V_pv and Rb_sv at 400 eV": 15.8, "V_sv_GW and Rb_sv_GW at 900 eV": -1.2}}, {"distance_Å": 1.8, "all_electrons_eV": 4.215, "VASP_eV": {"V and Rb_pv at 400 eV": 3.947, "V_pv and Rb_sv at 400 eV": 4.799, "V_sv_GW and Rb_sv_GW at 900 eV": 4.259}, "error_in_%": {"V and Rb_pv at 400 eV": -6.4, "V_pv and Rb_sv at 400 eV": 13.9, "V_sv_GW and Rb_sv_GW at 900 eV": 1.0}}, {"distance_Å": 2.0, "all_electrons_eV": 1.63, "VASP_eV": {"V and Rb_pv at 400 eV": 1.766, "V_pv and Rb_sv at 400 eV": 1.895, "V_sv_GW and Rb_sv_GW at 900 eV": 1.7}}, {"distance_Å": 2.2, "all_electrons_eV": 0.519, "VASP_eV": {"V and Rb_pv at 400 eV": 0.708, "V_pv and Rb_sv at 400 eV": 0.658, "V_sv_GW and Rb_sv_GW at 900 eV": 0.579}}]}, "notes_on_the_results": {"doubts": ["At 2, 2.2, 2.4, 2.6, 2.8 Å a coupled-cluster amplitude is over 0.25, so one determinant describes the pair poorly, and MP2 and CCSD(T) are less sure there."]}, "run_times": ["a free atom's levels in PySCF, in r²SCAN and then Hartree–Fock, to choose its frozen core, 2 runs (1 atoms): 5 s each on 16 vCPUs (AMD EPYC).", "all-electron runs of a free atom in PySCF: a search of its configurations in r²SCAN, and then LDA, PBE0, ωB97M-V, Hartree–Fock, MP2 and CCSD(T), 2 runs (1 atoms): 39 to 179 s each on 16 vCPUs (AMD EPYC).", "all-electron runs of the pair at each distance in PySCF: a search of its configurations in r²SCAN, and then LDA, PBE0, ωB97M-V, Hartree–Fock, MP2 and CCSD(T) (2 atoms): 6,552 s on 32 vCPUs (AMD EPYC).", "a search of the pair's configurations, in all-electron Hartree–Fock in PySCF (2 atoms): 4,306 s on 16 vCPUs (AMD EPYC).", "all-electron runs of a free atom in PySCF, from each high-spin filling of its s and d orbitals: r²SCAN, LDA, PBE0, ωB97M-V, Hartree–Fock, MP2 and CCSD(T) (1 atoms): 87 s on 16 vCPUs (Intel Xeon).", "all-electron r²SCAN single points without spin in PySCF, of the pair and its atoms (2 atoms): 128 s on 16 vCPUs (AMD EPYC)."]}